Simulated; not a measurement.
{"formula": "YMnRuP2", "space_group": "I-4m2", "property": "orbital make-up of the electronic states", "method": {"name": "r²SCAN, with Löwdin's projections of the states", "program": "our DFT code", "known_error": "In our tests on 61 crystals, our DFT code and VASP agreed within 0.05 eV on a centre and 1 point on a share nine times in ten, but another choice of orbitals often changes a share by 10 to 60% of itself, and typically moves a centre by 0.1 eV, or by 0.3 for an early metal's d and 0.7 for a metal's p."}, "notes": ["Our DFT code projects the states on free atoms' orbitals, made orthogonal by Löwdin's method, and our own script averages over energy, so counts and shares are approximate.", "A shell's centre is the mean energy of the middle 80% of its filled states, over all its element's atoms, and its marks are the means around their 10% and 90% points. Its count includes its share of the bonds, so a formally empty shell has one too.", "Energies are from the Fermi level, and states are counted down to −12 eV, or −17 for Y 4d and P 3p. A shell may have gaps between its marks, so its centre is a mean and needn't be a level. Weight in a distant band can pull a mark far out, and the centre too.", "Densities of states are of both spins, and are converged to about 5%, except beside narrow peaks and in dips. Those at the Fermi level are averaged over about 0.1 eV, so beside a steep edge they take in its tail.", "The rest of the states lies in shells that aren't named, such as most elements' outer s, or in no orbital, as between the atoms. Most metals' empty p shells aren't projected on, so their neighbours' counts and shares take in part of that weight.", "The d shell of Y is wide enough to take in part of the neighbours' states, so its weight in the filled states and at the Fermi level can be too high.", "The remaining notes are on the crystal's structure and ground state.", "r²SCAN can give a metal moments that are too large, or that the real one lacks, and can choose the wrong order."], "caution": "The crystal's structure or ground state is in some doubt; see the notes after the results.", "values": {"filled_shells": {"Y 4d": {"electrons_per_atom": 2.3, "centre_eV": -3.62, "lower_mark_eV": null, "upper_mark_eV": -0.8}, "Mn 3d": {"electrons_per_atom": 5.8, "centre_eV": -3.19, "lower_mark_eV": -5.6, "upper_mark_eV": -1.2}, "Ru 4d": {"electrons_per_atom": 7.5, "centre_eV": -3.27, "lower_mark_eV": -6.2, "upper_mark_eV": -1.1}, "P 3p": {"electrons_per_atom": 3.6, "centre_eV": -5.5, "lower_mark_eV": -7.8, "upper_mark_eV": -2.5}}, "states_at_the_fermi_level_per_eV_per_atom": 0.53, "mean_states_per_eV_per_atom_in_ranges_from_the_fermi_level": {"−1.5 to 0 eV": 0.41, "−0.3 to 0 eV": 0.27, "0 to 0.3 eV": 0.69, "0 to 1.5 eV": 0.67}, "shares_at_the_fermi_level_percent": {"Ru 4d": 30, "Mn 3d": 30, "Y 4d": 17, "P 3p": 15, "the rest": 9}, "states_at_the_fermi_level_per_eV_per_atom_of_its_element": {"Y 4d": 0.44, "Mn 3d": 0.79, "Ru 4d": 0.79, "P 3p": 0.2}}, "structure": {"cell": {"a": 3.915, "c": 10.042}, "sites": [["Y", "2a", 0, 0, 0], ["Mn", "2c", 0, 0.5, 0.25], ["Ru", "2d", 0, 0.5, 0.75], ["P", "4e", 0, 0, 0.3838]], "relaxed_in": "r²SCAN", "starting_structure": "a calculated one from the Alexandria database"}, "ground_state": {"method": "r²SCAN", "program": "our DFT code", "energy_above_hull_meV_per_atom": 146, "magnetic_order": "antiferromagnetic"}, "notes_on_the_results": {"notes": ["Part of Y 4d lies far down, among the s bands, which pull its lower mark down to −10.1 eV, so that isn't given as a value.", "Within 1.5 eV of the Fermi level the density of states, per eV and atom and averaged over about 0.1 eV, is highest (0.79) at +0.80 eV. Within 1.5 eV of the Fermi level it is lowest (0.22) at −0.20 eV.", "The remaining notes are on the crystal's structure and ground state.", "In its magnetic order, a distortion strains the crystal by up to 0.3% and shifts atoms by up to 0.04 Å, which is averaged out in the structure that is given."]}, "run_times": {"this_property": ["Our DFT code, r²SCAN single point with density of states (10 atoms, 500 k-points, 2,916-point k-mesh for the density of states, spin-polarised): 1.9 min on 16 vCPUs (AMD EPYC)."]}}